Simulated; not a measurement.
{"property": "formation energy and charge levels of a defect in a 2D semiconductor or insulator", "host": "monolayer MoS₂ (2H)", "formula": "MoS2", "defect": "Re on a site of Mo beside N on a site of S", "symbol": "Re_Mo–N_S", "series": ["Atoms on a site of Mo, beside N on a site of S, in monolayer MoS₂, with what is put in changing", "Monolayers with Re on the site of a cation beside N on the site of an anion, with the host changing"], "method": "Plane-wave PAW DFT in our DFT code, on a free-standing monolayer that repeats only in its plane, with no symmetry and no vibrations. r²SCAN+rVV10 made 66 rough relaxations in a cell of 48 sites at one k-point, from different sites, remade bonds, random moves and net spins, and from the lowest neutral shapes among 120 relaxations in a learned potential. The search had no starts from the learned potential PET-MAD. In 3,051 other cases its starts gave a neutral form over 0.1 eV (4% of a typical gap) below the other first starts' in 1.0%, and such a form of another defect in 2.4%. That test covered only neutral states. r²SCAN+rVV10 relaxed the lowest few at each charge in the main cell of 108 sites at Γ, and HSE06, which has no dispersion here, relaxed the lowest few of those, and each charge's shape at the next. r²SCAN+rVV10 also tried HSE06's lowest. rev-vdW-DF2 relaxed only r²SCAN+rVV10's lowest, or failing that HSE06's. Each of these three functionals has its own lattice, which is held. Forces were brought under 0.025 eV/Å. The charges from −2 to +2 were tried. The screened hybrid is a single point on HSE06's structure. It is r²SCAN with a share of exact exchange that follows the sheet's calculated screening, from 6% at short range to 100% at long range. Spin–orbit coupling is only in the values that name it, which are single points with any moment along the normal. Each listed charge's lowest state in the main cell was tested by our DFT code's search for lower electronic states. A charged cell is corrected to a lone defect by our own form of the dielectric-slab correction (after Komsa and others, Phys. Rev. X 4, 031044), with r²SCAN+rVV10's static polarisabilities and the far atoms' potentials.", "lab_check_and_known_error": "This kind missed its lab check for levels, sites and ionisation energies, and passed it for the type of doping. The levels were measured by tunnelling in Mo and W dichalcogenides on substrates, while these sheets are free, and are themselves uncertain by 0.1 to 0.35 eV. With spin–orbit shifts added, HSE06's one-electron levels missed 21 measured depths by 0.30 eV on average (14% of the gap, against a mark of 10%), mostly by being shallower, and ordered 87% of clearly different pairs rightly. Its charge transition levels missed 12 by 0.29 eV (15%), the screened hybrid's by 0.27 (14%), and both ordered only 55% rightly. HSE06 had the measured type of doping in 24 of 26 cases, and the site, shape or spin in 10 of 14, some of them measured on thicker crystals, and two hosts' ionisation energies missed by 3% on average. Before doubtful measurements were set aside those were 25 of 29, 10 of 15 and, for three hosts, 6%. No formation energy was checked against a measurement. In r²SCAN+rVV10, and mostly in Mo and W dichalcogenides, a cell about twice as large moved formation energies and levels by 0.02 eV on average (under 1% of the mean energy or gap), though a shallow carrier's can move by 0.2. In that functional VASP repeated 49 formation energies to 0.02 eV on average (0.7% of their mean size), and 99 levels to under 0.01 eV (0.3% of the gap). In 59 cases from across this kind, a search with three times the starts found an HSE06 state that was over 0.1 eV lower (4% of a typical gap) at 10 of 195 charges, by up to 0.85 eV, though at none in a Mo or W dichalcogenide.", "definitions": "A defect counts as named while its guests stay near their sites and no other atom leaves its own by most of a bond. Other defects of the same atoms, such as swaps, weren't searched in full. Charge transition levels are thermodynamic, between the lowest shapes and spins found at each charge, and include the weakly screened energy of charging a sheet in vacuum. Of the band gaps, only the screened hybrid's and G₀W₀'s have that energy too, so a level just beyond another method's edge (a negative depth) can be inside a free sheet's gap. The screened hybrid's depths can be a few tenths of an eV too large, as its gap is mostly wider than G₀W₀'s and lacks spin–orbit coupling. A substrate or a dielectric would narrow the gap, and make donors and acceptors shallower. A carrier spreads over the cell if its mean weight on the outer half of the atoms is over 60% of that on all. A charge that is only such a carrier isn't counted, and a method that doesn't hold a charge has no value for its levels. A defect that is positive at mid-gap acts as a donor, and one that is negative as an acceptor, while a neutral one may still be a deep trap. There two charges are given where a level lies within 0.1 eV, and a neutral defect's spread carrier counts as given up. The screening length is 2π times the in-plane polarisability. One-electron levels are Kohn–Sham eigenvalues above that method's valence band, aligned by the far atoms with no charge correction. They're among the ten bands on either side of the last filled one, less those that spread over the cell. Without spin or spin–orbit coupling each holds two electrons. HSE06's solid reservoirs have r²SCAN+rVV10's cells, which are scaled to its own minimum unless they hold layers, chains or molecules. In a limit that is rich in one of the host's elements, the monolayer sets the other's, and no further compound is considered. A method in which the monolayer is unstable against its elements has no such limits. Heights count from the bent sheet, and nearest atoms are in Å from the defect's middle, with z along the normal. Moments are Hirshfeld's. A small v is a vacancy.", "notes": ["HSE06 suits metals poorly, so its formation energies that rest on metallic Re are less sure, though the levels don't rest on that. In HSE06, r²SCAN+rVV10 and rev-vdW-DF2 that metal has a cohesion of about 6.8, 8.0 and 8.1 eV an atom.", "In HSE06 the level to the charge +2 lies well inside the valence band, and isn't listed.", "At the charge -2, HSE06 didn't hold a further electron at the defect.", "In the screened hybrid the charge -1 is stable over less than 0.15 eV, which is within the method's error."], "host_values": {"lattice_constants_Å": {"HSE06": [3.15], "r²SCAN+rVV10": [3.172], "rev-vdW-DF2": [3.17]}, "bonds_in_HSE06_Å": {"Mo–S": [2.39]}, "band_gap_eV": {"HSE06": 2.22, "screened hybrid": 2.75, "r²SCAN+rVV10": 1.77, "rev-vdW-DF2": 1.73, "r²SCAN+rVV10 with spin–orbit coupling": 1.73, "G₀W₀ from r²SCAN, on HSE06's structure": 2.49}, "valence_band_from_the_vacuum_eV": {"HSE06": -6.38, "screened hybrid": -6.66, "r²SCAN+rVV10": -6.16, "rev-vdW-DF2": -6.16, "r²SCAN+rVV10 with spin–orbit coupling": -6.12}, "static_screening_length_in_r²SCAN+rVV10_Å": 42.2, "formation_energy_eV_per_formula_unit": {"HSE06": -2.92, "r²SCAN+rVV10": -2.78, "rev-vdW-DF2": -2.68}}, "formation_energy_when_neutral_eV": {"from hcp Re, N₂ gas, bcc Mo and α-S": {"HSE06": 2.76, "r²SCAN+rVV10": 2.55, "rev-vdW-DF2": 2.43}, "on the two limits": "They are lower bounds, since a guest's own compounds with the host's elements may form first, which can raise them by several eV.", "Mo-rich, with Re from hcp Re and N from N₂ gas": {"HSE06": 1.3, "r²SCAN+rVV10": 1.16, "rev-vdW-DF2": 1.09}, "S-rich, with Re from hcp Re and N from N₂ gas": {"HSE06": -0.16, "r²SCAN+rVV10": -0.23, "rev-vdW-DF2": -0.25}}, "energy_to_part_it_into_its_two_neutral_defects_eV": {"HSE06": 1.41, "r²SCAN+rVV10": 1.28, "rev-vdW-DF2": 1.32}, "charge_with_the_Fermi_level_at_mid_gap": {"HSE06": "0", "screened hybrid": "0", "r²SCAN+rVV10": "0", "rev-vdW-DF2": "0"}, "charges_stable_within_the_gap": {"HSE06": [1, 0], "screened hybrid": [1, 0, -1]}, "charge_transition_levels": [{"transition": "(+1/0)", "from_the_vacuum_eV": {"HSE06": -6.21, "screened hybrid": -6.21, "r²SCAN+rVV10": -6.17, "rev-vdW-DF2": -6.22, "r²SCAN+rVV10 with spin–orbit coupling": -6.17}, "above_the_valence_band_eV": {"HSE06": 0.16, "screened hybrid": 0.44, "r²SCAN+rVV10": -0.01, "rev-vdW-DF2": -0.06, "r²SCAN+rVV10 with spin–orbit coupling": -0.04}, "below_the_conduction_band_eV": {"HSE06": 2.06, "screened hybrid": 2.31, "r²SCAN+rVV10": 1.78, "rev-vdW-DF2": 1.79, "r²SCAN+rVV10 with spin–orbit coupling": 1.77}}, {"transition": "(0/-1)", "caution": "Some of these results are doubtful; see the notes after them.", "from_the_vacuum_eV": {"HSE06": -4.02, "screened hybrid": -4.03}, "above_the_valence_band_eV": {"HSE06": 2.36, "screened hybrid": 2.63}, "below_the_conduction_band_eV": {"HSE06": -0.14, "screened hybrid": 0.12}, "notes_on_the_results": {"caution": ["The defect overlaps its images, so this value depends on the cell's size."]}}], "agreement_of_the_methods": "HSE06, r²SCAN+rVV10 and rev-vdW-DF2 agree on the sign of the formation energy from the elements, and span 0.33 eV, or 12% of the largest. HSE06, screened hybrid, r²SCAN+rVV10 and rev-vdW-DF2 agree on its charge at mid-gap. From the vacuum, the 4 functionals' (+1/0) levels span 0.05 eV, or 2% of HSE06's gap. From the vacuum, the 2 functionals' (0/-1) levels span 0.01 eV, or 0% of HSE06's gap.", "states": [{"charge": 1, "method": "HSE06", "net_spin_μB": 1, "structure": "One Re lies 0.06 Å along the normal and 0.08 Å sideways from a site of Mo, with 1 N at 1.99 Å, 5 S at 2.38 Å and 6 Mo at 3.00 (×2), 3.14 (×2) and 3.20 (×2) Å. One N lies 0.62 Å inwards from a site of S, with 1 Re at 1.99 Å and 2 Mo at 1.99 Å. The two sites are 2.39 Å apart. The Re and the N are 2.00 Å apart.", "largest_moments_μB": ["N 0.34", "Mo 0.08", "Mo 0.08", "Mo 0.07", "Mo 0.07"], "Bader_charges_e": ["Re +1.21", "N -1.08"], "one_electron_levels_in_the_gap_eV": {"HSE06": ["0.77: down, empty, 41% on Mo, 33% on S, 23% on N"], "r²SCAN+rVV10 with spin–orbit coupling": ["0.34: empty", "1.53: empty"]}, "charge_correction_eV": 0.75, "nearest_atoms": ["Re 0.00 -0.87 -0.11", "N 0.00 0.87 0.88", "Mo 1.51 1.73 -0.09", "Mo -1.51 1.73 -0.09", "S 1.52 -1.78 1.48", "S -1.52 -1.78 1.48", "S 1.57 -1.85 -1.59", "S -1.57 -1.85 -1.59", "S 0.00 0.85 -1.76", "S -1.55 3.54 1.50", "S 1.55 3.54 1.50", "S 3.10 0.87 1.50", "S -3.10 0.87 1.50", "Mo 1.56 -3.65 -0.03", "Mo -1.56 -3.65 -0.03", "Mo 3.14 -0.94 -0.05", "Mo -3.14 -0.94 -0.05"]}, {"charge": 0, "method": "HSE06", "net_spin_μB": 0, "structure": "One Re lies 0.05 Å along the normal and 0.10 Å sideways from a site of Mo, with 1 N at 1.99 Å, 5 S at 2.38 Å and 6 Mo at 2.96 (×2), 3.14 (×2) and 3.22 (×2) Å. One N lies 0.55 Å inwards from a site of S, with 1 Re at 1.99 Å and 2 Mo at 2.01 Å. The two sites are 2.39 Å apart. The Re and the N are 2.00 Å apart.", "Bader_charges_e": ["Re +1.23", "N -1.14"], "one_electron_levels_in_the_gap_eV": {"HSE06": ["0.29: filled, 46% on Mo, 33% on S, 18% on N"], "r²SCAN+rVV10 with spin–orbit coupling": ["0.28 (×2): filled"]}, "nearest_atoms": ["Re 0.00 -0.85 -0.11", "N 0.00 0.85 0.94", "Mo -1.49 1.71 -0.10", "Mo 1.49 1.71 -0.10", "S 1.51 -1.78 1.48", "S -1.51 -1.78 1.48", "S -1.56 -1.85 -1.59", "S 1.56 -1.85 -1.59", "S 0.00 0.85 -1.77", "S -1.54 3.52 1.49", "S 1.54 3.52 1.49", "S -3.08 0.88 1.50", "S 3.08 0.88 1.50", "Mo 1.56 -3.66 -0.03", "Mo -1.56 -3.66 -0.03", "Mo 3.14 -0.94 -0.05", "Mo -3.14 -0.94 -0.05"]}, {"charge": -1, "method": "HSE06", "net_spin_μB": 1, "structure": "One Re lies 0.05 Å along the normal and 0.14 Å sideways from a site of Mo, with 1 N at 1.98 Å, 5 S at 2.38 Å and 6 Mo at 2.95 (×2), 3.14 (×2) and 3.28 (×2) Å. One N lies 0.56 Å inwards from a site of S, with 1 Re at 1.98 Å and 2 Mo at 2.00 Å. The two sites are 2.39 Å apart. The Re and the N are 1.99 Å apart.", "largest_moments_μB": ["Re 0.24", "Mo 0.10", "Mo 0.08", "Mo 0.08", "Mo 0.07", "Mo 0.05", "Mo 0.05"], "Bader_charges_e": ["Re +1.24", "N -1.15"], "one_electron_levels_in_the_gap_eV": {"HSE06": ["0.30: up, filled, 45% on Mo, 33% on S, 19% on N", "1.87: up, filled, 65% on Mo, 20% on S, 14% on Re", "0.36: down, filled, 45% on Mo, 33% on S, 18% on N"]}, "charge_correction_eV": 0.73, "nearest_atoms": ["Re 0.00 -0.85 -0.11", "N 0.00 0.85 0.93", "Mo -1.49 1.70 -0.10", "Mo 1.49 1.70 -0.10", "S 1.50 -1.82 1.46", "S -1.50 -1.82 1.46", "S 0.00 0.84 -1.78", "S 1.55 -1.89 -1.58", "S -1.55 -1.89 -1.58", "S 3.08 0.85 1.50", "S -3.08 0.85 1.49", "S -1.55 3.50 1.49", "S 1.55 3.50 1.49", "Mo 3.14 -0.96 -0.04", "Mo -3.14 -0.96 -0.05", "Mo 1.56 -3.72 -0.03", "Mo -1.56 -3.72 -0.03"]}], "run_times": ["r²SCAN+rVV10 single point in our DFT code (48 atoms): 16 s on 4 vCPUs (AMD EPYC).", "r²SCAN+rVV10 rough relaxations of the search, up to eight in turn, in our DFT code, 15 runs (48 atoms): 40 to 1,485 s each on 4 vCPUs (AMD EPYC, AMD EPYC 9755, Intel Xeon).", "relaxations with a learned potential, and not DFT (48 atoms): 9 s on one shared H100.", "r²SCAN+rVV10 single point in our DFT code, 5 runs (108 atoms): 28 to 121 s each on 16 vCPUs (AMD EPYC, AMD EPYC 9755).", "r²SCAN+rVV10 relaxation in our DFT code, 6 runs (108 atoms): 114 to 269 s each on 16 vCPUs (AMD EPYC 9755, Intel Xeon 6975P-C).", "HSE06 single point in our DFT code (108 atoms): 13 s on one H200.", "HSE06 relaxation in our DFT code, 5 runs (108 atoms): 17 to 33 s each on one H100.", "HSE06 search for a lower electronic state in our DFT code, 4 runs (108 atoms): 34 to 65 s each on one H100.", "r²SCAN+rVV10 search for a lower electronic state in our DFT code, 3 runs (108 atoms): 375 to 653 s each on 16 vCPUs (AMD EPYC 9755).", "screened hybrid single point in our DFT code (108 atoms): 24 s on one H200.", "screened hybrid single point with a search for a lower electronic state in our DFT code, 4 runs (108 atoms): 39 to 116 s each on one H100.", "rev-vdW-DF2 single point in our DFT code (108 atoms): 30 s on 16 vCPUs (AMD EPYC).", "rev-vdW-DF2 relaxation with a search for a lower electronic state in our DFT code, 4 runs (108 atoms): 85 to 290 s each on 16 vCPUs (AMD EPYC 9755, Intel Xeon 6975P-C).", "r²SCAN+rVV10 spin–orbit single point in our DFT code (108 atoms): 11 s on one H200.", "r²SCAN+rVV10 spin–orbit single point with a search for a lower electronic state in our DFT code, 3 runs (108 atoms): 19 to 31 s each on one H100."]}